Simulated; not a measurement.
{"step": "AlH3* + CuI* → AlH3I* + Cu*", "face": "Cu(111)", "about": "Part of a network of reactions for the thermal atomic layer deposition of Cu on itself. The slab was cut from the crystal at rev-vdW-DF2's lattice (a = 3.608 Å), and is 6.2 Å thick, with its lowest 50% of atoms held. In rev-vdW-DF2's tests of this slab with Cl, CO and an adatom, a finer k-mesh than the energies' moved an energy of adsorption by up to 0.02 eV (1.4%), a wider cell (where the site was the same) by 0.03 eV (2.2%), and more held layers by 0.04 eV (3.0%), where the percentages are of those energies' mean size.", "method": "Plane-wave PAW DFT in our DFT code. rev-vdW-DF2 made the structures and vibrations, from starts that learned potentials proposed, and r²SCAN+rVV10, optB88-vdW and RPBE are single points on those structures. optB88-vdW is close kin to rev-vdW-DF2, so their agreement shows little, and RPBE has no dispersion, so it binds large fragments too weakly. A star marks what is adsorbed. Each fragment is alone in its cell on a clean face, where a film that grows is crowded and rough. Energies are electronic, with no zero-point energy unless they say so. The slab is Cu64, with its lowest 32 atoms held, in a cell of 0.90 nm² by 22.5 Å, with a dipole correction. Its k-mesh is 2×2 shifted for structures and 4×4 shifted for energies, which are extrapolated from a Gaussian smearing of 0.2 eV. Each energy had a search for lower electronic states. rev-vdW-DF2's also tested for a magnet, and the other methods have spin only where it found one. Reactants and products are each at their lowest found, and apart, from runs that aren't among those timed here. For a metal complex that any cycle doses, a whole silane, H2, O2, O3 and N2O, that is only among the forms in which it lands from the gas.", "search": "The learned potential PET-MAD began 36 scans and 80 guesses with the bonds half made, and refined the lowest.", "known_errors": ["Against 9 binding energies of H, O and small molecules on Ru, Rh and Ir, derived from measurements, the mean absolute error was 0.33 eV (29% of the mean size) in rev-vdW-DF2, 0.49 (43%) in r²SCAN+rVV10, 0.33 (29%) in optB88-vdW and 0.29 (25%) in RPBE. In rev-vdW-DF2, all of them were too strong. RPBE's error is mostly that of NH₃ and two alkanes, which it binds too weakly or not at all. In rev-vdW-DF2, 7 differences between them of over 0.2 eV (0.61 on average) were 25% off, and 100% had the right sign. So rev-vdW-DF2 missed our pass mark (0.2 eV and 25%, with differences under 50% off and 85% right in sign). Trends between faces are barely tested. No measured case had a halogen, a precursor or a large ligand, or was on Mo or a compound.", "In all 26 whole reactions that were checked against tabulated enthalpies (of metal halides, carbonyls and RuO₄), all four methods put the way from the gaseous precursor to the film too far uphill, by a mean 1.6 to 1.9 eV a molecule (47% to 57% of the mean size). Their spread doesn't show this error, and how it's shared among the steps is unknown.", "A random 162 steps were searched again on PET-MAD alone, about three times as hard and from another seed. In rev-vdW-DF2 its top was over 0.1 eV lower (about 14% of a typical barrier) in 24, and that much higher in 11. Only 10 of the lower ones were converged saddles that lead to the products, and those were at most 0.5 eV lower.", "As a test of the program alone, VASP made r²SCAN+rVV10 single points on the same structures for 1099 steps of smaller fragments without spin. Its barriers differed from our DFT code's by a mean 0.004 eV (0.6% of their mean size), and by at most 0.03."], "outcome": "Its barrier is unknown, which doesn't show that the step is slow. The search with the potential found no path from these reactants to these products.", "reaction_energy_eV": {"rev-vdW-DF2": 0.17, "r²SCAN+rVV10": 0.23, "optB88-vdW": 0.21, "RPBE": 0.14, "range": "0.09 eV, 48% of their mean size (0.06 eV without RPBE)", "signs": "agree"}, "run_times": ["a search for a fragment's poses with the learned potential PET-MAD (104 atoms): 238 s on 16 vCPUs (Intel Xeon).", "a search for a step's saddles with the learned potential PET-MAD (106 atoms): 2,664 s on 16 vCPUs (Intel Xeon)."]}